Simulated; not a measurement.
{"formula": "HfGe2O6", "space_group": "C2/c", "property": "point defect", "of": {"defect": "Ge on Hf's site"}, "method": {"name": "DD-RSH-CAM supercell at one k-point, with the atoms held where r²SCAN left them after a search in PBEsol, and corrected for its size", "program": "VASP 6.6.1, with our DFT code for the band gap and the permittivities, and pydefect 0.10.1 for the correction", "known_error": "This sort of defect wasn't checked systematically, but donors' levels deeper than 0.1 eV were 0.4 eV from measured ones on average, and anion vacancies' 0.2 eV."}, "notes": ["Charges from +2 to −2 were calculated, in a supercell of 72 atoms whose images lie 10.2 Å apart. There, at one mean-value k-point, away from Γ, VASP relaxed 18 defect structures with PBEsol, and then, with r²SCAN, the best at each charge that the defect held. A relaxation stops, often at its first step in the second functional, once it is predicted to gain under 4 meV more in the first or 8 meV in the second, and that gain is counted. One that runs out of steps may have up to 50 meV left. The size correction (after Kumagai and Oba) uses a static permittivity of 7.5 to 9.1 by axis.", "An electron that might trap itself beside it wasn't sought. This Ge has no valence electron left to give once the defect's charge is 0, so at +2 the further holes are on the host's atoms. Only the nearest neighbours are listed, so longer bonds may be left out.", "The remaining notes are on the crystal's structure and ground state.", "The gap in r²SCAN is typically 20 to 30% too narrow, by our tests."], "caution": "Some of these results are doubtful; see the notes after them.", "values": {"host_band_gap_eV": 8.13, "stable_charges": [2, 1, 0, -2], "further_charges_may_be_stable": true, "transition_levels": [{"charges": "+2/+1", "above_valence_band_eV": 1.36, "below_conduction_band_eV": 6.78}, {"charges": "+1/0", "above_valence_band_eV": 2.27, "below_conduction_band_eV": 5.87}, {"charges": "0/-2", "above_valence_band_eV": 6.53, "below_conduction_band_eV": 1.61}]}, "structure": {"cell": {"a": 10.187, "b": 9.296, "c": 5.649, "beta": 109.46}, "sites": [["Hf", "4e", 0, 0.107, 0.25], ["Ge", "8f", 0.2012, 0.417, 0.2505], ["O", "8f", 0.1147, 0.0627, 0.6298], ["O", "8f", 0.134, 0.4913, 0.953], ["O", "8f", 0.1456, 0.2405, 0.2303]], "relaxed_in": "r²SCAN", "starting_structure": "a calculated one from the Alexandria database"}, "ground_state": {"method": "r²SCAN", "program": "our DFT code", "energy_above_hull_meV_per_atom": 63, "magnetic_order": "none"}, "notes_on_the_results": {"notes": ["VASP then ran DD-RSH-CAM on five of the defect's structures and on the perfect cell, with the atoms held. Those are the states that were stable in r²SCAN or might become so, and the hybrid hasn't tested any other charge. The valence-band top is the perfect cell's highest level, moved by r²SCAN's step from its k-point to the true top, and the gap of 8.1 eV is DD-RSH-CAM's by our DFT code. These values leave out spin–orbit coupling, which hardly changes the ground state's gap. DD-RSH-CAM's share of exact exchange falls from 100% at short range to 31% at long range, which is the inverse of the crystal's electronic permittivity, and is half way between at 0.4 Å. Where a band edge is made of d levels whose shell isn't full, DD-RSH-CAM's gap can be far too wide: by 1 to 3 eV in the monoxides from MnO to NiO (Liu et al., 2020, J. Phys.: Condens. Matter 32, 015502). In our tests it is 0.7 eV too wide in TiO₂, whose shell is empty, and in LiCoO₂, whose cobalt has no moment, it is 6.5 eV where HSE06 gives 4.2.", "As the Fermi level rises through the gap, the defect's charge goes from +2 to +1, then 0, then −2. (+2/+1) lies 1.36 eV above the valence-band top and 6.78 eV below the conduction-band bottom. (+1/0) lies 2.27 eV above the valence-band top and 5.87 eV below the conduction-band bottom. (0/−2) lies 6.53 eV above the valence-band top and 1.61 eV below the conduction-band bottom. It takes more than one electron at once, but there the charge −1 lies 0.08 eV higher, so near that a negative U isn't shown.", "Counting from the valence-band top, the study from r²SCAN's energies, in HSE06's gap of 6.0 eV, has (+1/0) at 1.07 eV; (0/−2) at 4.92 eV. That puts (+1/0) 4.89 eV and (0/−2) 1.05 eV below HSE06's conduction-band bottom. That study's energy at a charge of +1 isn't plain r²SCAN's, whose self-interaction tends to spread a carrier. The trapped hole's energy is taken from its orbital, as calculated in the same structure without that carrier.", "At a charge of 0, it has 6 O at 1.85 to 2.04 Å, where Hf had 6 O at 1.97 to 2.20 Å. At a charge of +1, with one unpaired electron and 89% of the atoms' spin on one O, it has 6 O at 1.82 to 2.07 Å, where Hf had 6 O at 1.97 to 2.20 Å. At a charge of −2, it has 4 O at 2.03 to 2.33 Å, where Hf had 6 O at 1.97 to 2.20 Å (of which 2 O are now 2.50 Å away). At a charge of +2, it has 6 O at 1.86 to 2.04 Å, where Hf had 6 O at 1.97 to 2.20 Å, and lies 0.3 Å off the site, and 2 O atoms have moved 0.9 Å off their sites, and two O have formed a bond of 1.56 Å.", "At a charge of +2, DD-RSH-CAM leaves a force of 2.2 eV/Å, net of any in the perfect cell, on an atom, so that state might gain up to some tenths of an eV by relaxing. With self-interaction taken out, the study in r²SCAN traps a hole 1.07 eV from the valence-band top, at a charge of +1. Methods can differ by half an eV or more on such a carrier, even on one structure.", "In the study in r²SCAN, the last hole at a charge of +2 is bound hardly more deeply, if at all, than one that traps itself in the perfect crystal, which gains 0.87 eV with its self-interaction avoided. So it may belong or pass to the host, and that charge may not be stable."]}, "run_times": {"this_property": ["Our DFT code, r²SCAN DFPT permittivity and Born charges with their ground state (18 atoms, 36 k-points, further k-points of its own for the field's response): 19 s on 16 vCPUs (AMD EPYC).", "Our DFT code, RPA@r²SCAN dielectric matrix at one q-point with its ground state (18 atoms, 2 k-points, 1,052 empty bands, 150 eV screening cutoff): 25 s on 16 vCPUs (AMD EPYC).", "Our DFT code, DD-RSH-CAM single point (18 atoms, 24 k-points): 70 s on 16 vCPUs (AMD EPYC).", "Our DFT code, r²SCAN single point (18 atoms, 36 k-points): 16 s on 4 vCPUs (Intel Xeon Platinum 8259CL).", "Our DFT code, HSE06 single point (18 atoms, 24 k-points): 44 s on 16 vCPUs (AMD EPYC).", "Our DFT code, r²SCAN single point with band energies (18 atoms, 75 k-points, bands at 4 k-points): 16 s on 4 vCPUs (AMD EPYC).", "Our DFT code, r²SCAN DFPT Γ-point phonons, permittivity and Born charges with their ground state (18 atoms, 36 k-points, further k-points of its own for the field's response): 46 s on 16 vCPUs (AMD EPYC).", "pydefect, finite-size charge corrections, 26 runs: 2 to 5 s each on 4 vCPUs (AMD EPYC), summing to 73 s.", "Its runs, timed or not, include those on the perfect crystal, and the semilocal search for the defect's structures."]}}